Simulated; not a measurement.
{"series": "Ions by the loss of Cl from SiCl2Iₙ, in the gas", "what_changes": "the number of I ligands, n", "about": "These values are gathered from the members' own records, and the series may have further members that aren't given here. A pair of members is compared in the methods that have both. The methods disagree on it if two put it in opposite orders, each by more than any stated margin, and it's otherwise too close to tell if one is within that margin. Signs are counted likewise. A percentage is null where the mean size is within the margin. Agreement between methods doesn't show that they're right.", "quantities": [{"quantity": "the threshold at 0 K of dissociative attachment, with the electron on what is lost, in eV", "methods_and_checks": ["A threshold is the least energy that an electron has to bring for the parts at rest, with no barrier or resonance calculated, and a negative one means that the step gives out energy. Single points in PySCF, in a triple-zeta basis with diffuse functions (quadruple zeta for CCSD(T)), on ωB97X-D3(BJ) structures, with a shared spin–orbit shift and, unless the value is vertical, zero-point energy. A member may never have been made. Each ion has the lowest form that any start reached. Other isomers weren't searched for, and may lie lower. Thresholds of attachment aren't checked against measurements."], "members": [{"member": "e⁻ + SiCl2 → SiCl + Cl⁻", "ωB97M-V": 0.96, "PBE0-D3(BJ)": 0.88, "r²SCAN-D4": 0.86, "B2GP-PLYP-D3(BJ)": 0.87, "CCSD(T)": 0.89}, {"member": "e⁻ + SiCl2I → SiClI + Cl⁻", "ωB97M-V": -0.78, "PBE0-D3(BJ)": -0.47, "r²SCAN-D4": -0.4, "B2GP-PLYP-D3(BJ)": -0.6, "CCSD(T)": -0.68}, {"member": "e⁻ + SiCl2I2 → SiClI2 + Cl⁻", "ωB97M-V": 0.89, "PBE0-D3(BJ)": 0.78, "r²SCAN-D4": 0.7, "B2GP-PLYP-D3(BJ)": 0.82, "CCSD(T)": 0.87}], "agreement": {"margin": 0.05, "all methods": {"on_each_member's_sign": {"agree": 3, "disagree": 0}, "on_each_pair's_order": {"agree": 2, "disagree": 0, "too_close_to_tell": 1}}, "PBE0-D3(BJ) against ωB97M-V": {"on_each_member's_sign": {"agree": 3, "disagree": 0}, "on_each_pair's_order": {"agree": 3, "disagree": 0}, "mean_difference": 0.04, "mean_absolute_difference_as_percent_of_the_mean_size": 19.0, "mean_absolute_difference_in_changes_between_members_as_percent_of_their_mean_size": 24.1}, "r²SCAN-D4 against ωB97M-V": {"on_each_member's_sign": {"agree": 3, "disagree": 0}, "on_each_pair's_order": {"agree": 3, "disagree": 0}, "mean_difference": 0.03, "mean_absolute_difference_as_percent_of_the_mean_size": 25.5, "mean_absolute_difference_in_changes_between_members_as_percent_of_their_mean_size": 32.8}, "B2GP-PLYP-D3(BJ) against ωB97M-V": {"on_each_member's_sign": {"agree": 3, "disagree": 0}, "on_each_pair's_order": {"agree": 2, "disagree": 0, "too_close_to_tell": 1}, "mean_difference": 0.00667, "mean_absolute_difference_as_percent_of_the_mean_size": 12.9, "mean_absolute_difference_in_changes_between_members_as_percent_of_their_mean_size": 15.5}, "CCSD(T) against ωB97M-V": {"on_each_member's_sign": {"agree": 3, "disagree": 0}, "on_each_pair's_order": {"agree": 2, "disagree": 0, "too_close_to_tell": 1}, "mean_difference": 0.00333, "mean_absolute_difference_as_percent_of_the_mean_size": 7.2, "mean_absolute_difference_in_changes_between_members_as_percent_of_their_mean_size": 9.8}}}, {"quantity": "the threshold at 0 K of dissociative ionisation, in eV", "methods_and_checks": ["A threshold is the least energy that an electron has to bring for the parts at rest, with no barrier or resonance calculated, and a negative one means that the step gives out energy. Single points in PySCF, in a triple-zeta basis with diffuse functions (quadruple zeta for CCSD(T)), on ωB97X-D3(BJ) structures, with a shared spin–orbit shift and, unless the value is vertical, zero-point energy. A member may never have been made. Each ion has the lowest form that any start reached. Other isomers weren't searched for, and may lie lower. The check that follows covers only the members that are marked as within it. On 16 measured thresholds of dissociative ionisation (of halomethanes, three hydrides and three carbonyls), ωB97M-V is off by a mean of 0.25 eV (2.1%), which passes the limit of 3% that was set beforehand, as do its trends."], "members": [{"member": "e⁻ + SiCl2 → SiCl⁺ + Cl + 2 e⁻", "ωB97M-V": 11.66, "PBE0-D3(BJ)": 11.85, "r²SCAN-D4": 11.92, "B2GP-PLYP-D3(BJ)": 11.66, "CCSD(T)": 11.71}, {"member": "e⁻ + SiCl2I → SiClI⁺ + Cl + 2 e⁻", "ωB97M-V": 11.93, "PBE0-D3(BJ)": 12.01, "r²SCAN-D4": 12.02, "B2GP-PLYP-D3(BJ)": 11.89, "CCSD(T)": 11.93}, {"member": "e⁻ + SiCl2I2 → SiClI2⁺ + Cl + 2 e⁻", "ωB97M-V": 11.84, "PBE0-D3(BJ)": 11.77, "r²SCAN-D4": 11.76, "B2GP-PLYP-D3(BJ)": 11.68, "CCSD(T)": 11.76}], "agreement": {"margin": 0.05, "all methods": {"on_each_member's_sign": {"agree": 3, "disagree": 0}, "on_each_pair's_order": {"agree": 2, "disagree": 1}}, "PBE0-D3(BJ) against ωB97M-V": {"on_each_member's_sign": {"agree": 3, "disagree": 0}, "on_each_pair's_order": {"agree": 2, "disagree": 1}, "mean_difference": 0.0667, "mean_absolute_difference_as_percent_of_the_mean_size": 1.0, "mean_absolute_difference_in_changes_between_members_as_percent_of_their_mean_size": 96.3}, "r²SCAN-D4 against ωB97M-V": {"on_each_member's_sign": {"agree": 3, "disagree": 0}, "on_each_pair's_order": {"agree": 2, "disagree": 1}, "mean_difference": 0.09, "mean_absolute_difference_as_percent_of_the_mean_size": 1.2, "mean_absolute_difference_in_changes_between_members_as_percent_of_their_mean_size": 125.9}, "B2GP-PLYP-D3(BJ) against ωB97M-V": {"on_each_member's_sign": {"agree": 3, "disagree": 0}, "on_each_pair's_order": {"agree": 2, "disagree": 0, "too_close_to_tell": 1}, "mean_difference": -0.0667, "mean_absolute_difference_as_percent_of_the_mean_size": 0.6, "mean_absolute_difference_in_changes_between_members_as_percent_of_their_mean_size": 59.3}, "CCSD(T) against ωB97M-V": {"on_each_member's_sign": {"agree": 3, "disagree": 0}, "on_each_pair's_order": {"agree": 2, "disagree": 0, "too_close_to_tell": 1}, "mean_difference": -0.01, "mean_absolute_difference_as_percent_of_the_mean_size": 0.4, "mean_absolute_difference_in_changes_between_members_as_percent_of_their_mean_size": 48.1}}}, {"quantity": "the threshold at 0 K of dissociative attachment, with the electron on what remains, in eV", "methods_and_checks": ["A threshold is the least energy that an electron has to bring for the parts at rest, with no barrier or resonance calculated, and a negative one means that the step gives out energy. Single points in PySCF, in a triple-zeta basis with diffuse functions (quadruple zeta for CCSD(T)), on ωB97X-D3(BJ) structures, with a shared spin–orbit shift and, unless the value is vertical, zero-point energy. A member may never have been made. Each ion has the lowest form that any start reached. Other isomers weren't searched for, and may lie lower. Thresholds of attachment aren't checked against measurements."], "members": [{"member": "e⁻ + SiCl2 → SiCl⁻ + Cl", "ωB97M-V": 3.43, "PBE0-D3(BJ)": 3.1, "r²SCAN-D4": 3.07, "B2GP-PLYP-D3(BJ)": 3.22, "CCSD(T)": 3.18}, {"member": "e⁻ + SiCl2I → SiClI⁻ + Cl", "ωB97M-V": 1.38, "PBE0-D3(BJ)": 1.44, "r²SCAN-D4": 1.52, "B2GP-PLYP-D3(BJ)": 1.42, "CCSD(T)": 1.33}, {"member": "e⁻ + SiCl2I2 → SiClI2⁻ + Cl", "ωB97M-V": 1.21, "PBE0-D3(BJ)": 1.25, "r²SCAN-D4": 1.3, "B2GP-PLYP-D3(BJ)": 1.24, "CCSD(T)": 1.23}], "agreement": {"margin": 0.05, "all methods": {"on_each_member's_sign": {"agree": 3, "disagree": 0}, "on_each_pair's_order": {"agree": 3, "disagree": 0}}, "PBE0-D3(BJ) against ωB97M-V": {"on_each_member's_sign": {"agree": 3, "disagree": 0}, "on_each_pair's_order": {"agree": 3, "disagree": 0}, "mean_difference": -0.0767, "mean_absolute_difference_as_percent_of_the_mean_size": 7.1, "mean_absolute_difference_in_changes_between_members_as_percent_of_their_mean_size": 17.6}, "r²SCAN-D4 against ωB97M-V": {"on_each_member's_sign": {"agree": 3, "disagree": 0}, "on_each_pair's_order": {"agree": 3, "disagree": 0}, "mean_difference": -0.0433, "mean_absolute_difference_as_percent_of_the_mean_size": 9.8, "mean_absolute_difference_in_changes_between_members_as_percent_of_their_mean_size": 22.5}, "B2GP-PLYP-D3(BJ) against ωB97M-V": {"on_each_member's_sign": {"agree": 3, "disagree": 0}, "on_each_pair's_order": {"agree": 3, "disagree": 0}, "mean_difference": -0.0467, "mean_absolute_difference_as_percent_of_the_mean_size": 4.7, "mean_absolute_difference_in_changes_between_members_as_percent_of_their_mean_size": 11.3}, "CCSD(T) against ωB97M-V": {"on_each_member's_sign": {"agree": 3, "disagree": 0}, "on_each_pair's_order": {"agree": 3, "disagree": 0}, "mean_difference": -0.0933, "mean_absolute_difference_as_percent_of_the_mean_size": 5.3, "mean_absolute_difference_in_changes_between_members_as_percent_of_their_mean_size": 12.2}}}]}